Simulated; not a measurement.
{"formula": "ZrSnGe2O7", "space_group": "C2", "property": "Pockels effect", "method": {"name": "r²SCAN perturbation theory for χ⁽²⁾, the Raman tensors, the Born charges and the vibrations at Γ, in a clamped cell at 0 K and at low optical frequency", "program": "The DFT code, with our own scripts for combining those by Veithen, Gonze and Ghosez's formula", "known_error": "In our tests of χ⁽²⁾, from which the electrons' part follows, on 17 crystals with gaps over 1.5 eV in r²SCAN, a main entry was typically 15% from the one measured with infrared light and at worst 3 times it, in NaNO₂, and small entries were far rougher."}, "notes": ["The electrons' response keeps r²SCAN's own gap, which is about 3.4 eV on its k-mesh, though a mesh can miss the band edges. The electrons' part of r doesn't rest on the vibrations, and is given for its own best directions.", "Here x lies along a, and z is normal to a and b.", "Where a cation has a lone pair, as Pb, Bi and Sn can, r²SCAN can greatly overstate the polar distortion, as it did in PbTiO₃ and Sn₂P₂S₆.", "The values leave out spin–orbit coupling.", "The remaining notes are on the crystal's structure and ground state.", "The gap in r²SCAN is typically 20 to 30% too narrow, by our tests."], "values": {"largest_r_pm_per_V": null, "largest_n3r_pm_per_V": null, "largest_n3r_over_the_permittivity_along_the_field_pm_per_V": null, "largest_electrons_part_pm_per_V": 1.61, "refractive_indices_for_light_polarised": {"at θ = 5° from z and φ = 180° from x": 2.001, "along b": 2.044, "at θ = 85° from z and φ = 0° from x": 2.107}}, "structure": {"cell": {"a": 7.2, "b": 8.723, "c": 4.869, "beta": 100.3}, "sites": [["Zr", "2a", 0, 0, 0], ["Sn", "2a", 0, 0.4004, 0], ["Ge", "4c", 0.2196, 0.6837, 0.432], ["O", "2b", 0, 0.6179, 0.5], ["O", "4c", 0.1255, 0.1995, 0.2478], ["O", "4c", 0.1892, 0.849, 0.2248], ["O", "4c", 0.1984, 0.0336, 0.7517]], "relaxed_in": "r²SCAN", "starting_structure": "a calculated one from the Open Quantum Materials Database"}, "ground_state": {"method": "r²SCAN", "program": "dft", "energy_above_hull_meV_per_atom": 94, "magnetic_order": "none"}, "notes_on_the_results": {"notes": ["No r is given. A vibration at Γ is imaginary, at 41i cm⁻¹, so in r²SCAN the crystal would distort, unless zero-point motion or heat holds it. The ions' response is given only at a minimum. That vibration's kinetic energy is 50% Sn, 38% O and 11% Ge. Moving the atoms along the vibration at 41i cm⁻¹ would lower the space group to P1."]}, "run_times": {"this_property": ["r²SCAN DFPT Raman tensors and χ⁽²⁾ with their ground state (11 atoms, 36 k-points, 80-point k-mesh for the density and further k-points of its own for the field's response): 1.7 min on 16 vCPUs (Intel Xeon).", "r²SCAN DFPT Γ-point phonons, permittivity and Born charges with their ground state (11 atoms, 64 k-points, further k-points of its own for the field's response): 47 s on 16 vCPUs (Intel Xeon).", "Together these used 40 vCPU-minutes."]}}